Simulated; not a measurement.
{"series": "A free film of Hf0.5Zr0.5O2 with faces that come from the fluorite cube's {111}, 5 layers of cations thick, at its crystal's own lattice, with 1 × (H2O taken up) on each face of the cell", "what_changes": "the phase and its face", "about": "These values are gathered from the members' own records, and the series may have further members that aren't given here. A pair of members is compared in the methods that have both. The methods disagree on it if two put it in opposite orders, each by more than any stated margin, and it's otherwise too close to tell if one is within that margin. Signs are counted likewise. A percentage is null where the mean size is within the margin. Agreement between methods doesn't show that they're right.", "quantities": [{"quantity": "the mean surface energy of its two faces, against free H2O at 0 K, in J/m²", "methods_and_checks": ["Single points, in VASP unless another code is named, on r²SCAN+rVV10 structures that the learned potential PET-MAD searched, at 0 K with static nuclei. One-shot HSE06 is HSE06's energy and levels on r²SCAN+rVV10's orbitals, without self-consistency. r²SCAN+rVV10's adsorption energies of water, with no vibrations, against 10 heats measured on oxides' powders: 39% off on average (our mark is 25%), and 10 are too large in size; the changes between them are 59% off (mark 50%), and 26 of 33 go the right way. This missed our marks. r²SCAN+rVV10's adsorption energies of water and ammonia, with no vibrations, against 6 from thermal desorption off single faces of TiO2 and MgO: 24% off on average (our mark is 25%), and 5 are too large in size; the changes between them are 40% off (mark 50%), and 6 of 6 go the right way. This met our marks. r²SCAN+rVV10's surface energies with water, against 7 measured on powders: 62% off on average (our mark is 25%), and 0 are too large in size; the changes between them are 92% off (mark 50%), and 13 of 17 go the right way. This missed our marks. A search with twice the effort, from another seed, found a lower form, by over 0.02 J/m², in 3 of 34 films with an ending or moved ions that keep their phase. The largest gain was 0.09 J/m², or 8% of their mean surface energy. The records give the forms so found, but a film with no such start may have missed as much."], "members": [{"member": "monoclinic (P2₁/c), (-111)", "r²SCAN+rVV10": 0.826, "r²SCAN": 0.652, "PBEsol": 0.609, "LDA": 0.679, "one-shot HSE06": 0.612}, {"member": "monoclinic (P2₁/c), (111)", "r²SCAN+rVV10": 1.052, "r²SCAN": 0.865, "PBEsol": 0.802, "LDA": 0.907, "one-shot HSE06": 0.806}, {"member": "polar orthorhombic (Pca2₁), (111)", "note": "Its faces have over 11 μC/cm² of uncancelled charge."}, {"member": "tetragonal (P4₂/nmc), (101)", "note": "The bare film that its change counts from is only metastable, 0.03 J/m² over one that has left the phase, in r²SCAN+rVV10.", "r²SCAN+rVV10": 0.864, "r²SCAN": 0.669, "PBEsol": 0.624, "LDA": 0.724, "one-shot HSE06": 0.606}], "agreement": {"margin": 0.02, "all methods": {"on_each_member's_sign": {"agree": 3, "disagree": 0}, "on_each_pair's_order": {"agree": 2, "disagree": 0, "too_close_to_tell": 1}}, "r²SCAN against r²SCAN+rVV10": {"on_each_member's_sign": {"agree": 3, "disagree": 0}, "on_each_pair's_order": {"agree": 2, "disagree": 0, "too_close_to_tell": 1}, "mean_difference": -0.185, "mean_absolute_difference_as_percent_of_the_mean_size": 20.3, "mean_absolute_difference_in_changes_between_members_as_percent_of_their_mean_size": 9.3}, "PBEsol against r²SCAN+rVV10": {"on_each_member's_sign": {"agree": 3, "disagree": 0}, "on_each_pair's_order": {"agree": 2, "disagree": 0, "too_close_to_tell": 1}, "mean_difference": -0.236, "mean_absolute_difference_as_percent_of_the_mean_size": 25.8, "mean_absolute_difference_in_changes_between_members_as_percent_of_their_mean_size": 14.6}, "LDA against r²SCAN+rVV10": {"on_each_member's_sign": {"agree": 3, "disagree": 0}, "on_each_pair's_order": {"agree": 3, "disagree": 0}, "mean_difference": -0.144, "mean_absolute_difference_as_percent_of_the_mean_size": 15.8, "mean_absolute_difference_in_changes_between_members_as_percent_of_their_mean_size": 3.1}, "one-shot HSE06 against r²SCAN+rVV10": {"on_each_member's_sign": {"agree": 3, "disagree": 0}, "on_each_pair's_order": {"agree": 2, "disagree": 0, "too_close_to_tell": 1}, "mean_difference": -0.239, "mean_absolute_difference_as_percent_of_the_mean_size": 26.2, "mean_absolute_difference_in_changes_between_members_as_percent_of_their_mean_size": 19.5}}}, {"quantity": "the film's energy over the compound's usual crystal, against free H2O at 0 K, in meV per cation", "methods_and_checks": ["Single points, in VASP unless another code is named, on r²SCAN+rVV10 structures that the learned potential PET-MAD searched, at 0 K with static nuclei. One-shot HSE06 is HSE06's energy and levels on r²SCAN+rVV10's orbitals, without self-consistency. r²SCAN+rVV10's adsorption energies of water, with no vibrations, against 10 heats measured on oxides' powders: 39% off on average (our mark is 25%), and 10 are too large in size; the changes between them are 59% off (mark 50%), and 26 of 33 go the right way. This missed our marks. r²SCAN+rVV10's adsorption energies of water and ammonia, with no vibrations, against 6 from thermal desorption off single faces of TiO2 and MgO: 24% off on average (our mark is 25%), and 5 are too large in size; the changes between them are 40% off (mark 50%), and 6 of 6 go the right way. This met our marks. r²SCAN+rVV10's surface energies with water, against 7 measured on powders: 62% off on average (our mark is 25%), and 0 are too large in size; the changes between them are 92% off (mark 50%), and 13 of 17 go the right way. This missed our marks. A search with twice the effort, from another seed, found a lower form, by over 0.02 J/m², in 3 of 34 films with an ending or moved ions that keep their phase. The largest gain was 0.09 J/m², or 8% of their mean surface energy. The records give the forms so found, but a film with no such start may have missed as much."], "members": [{"member": "monoclinic (P2₁/c), (-111)", "r²SCAN+rVV10": 226.8, "r²SCAN": 178.9, "PBEsol": 167.1, "LDA": 186.4, "one-shot HSE06": 167.9}, {"member": "monoclinic (P2₁/c), (111)", "r²SCAN+rVV10": 321.8, "r²SCAN": 264.4, "PBEsol": 245.3, "LDA": 277.2, "one-shot HSE06": 246.4}, {"member": "polar orthorhombic (Pca2₁), (111)", "note": "Its faces have over 11 μC/cm² of uncancelled charge.", "r²SCAN+rVV10": 337.6, "r²SCAN": 296.6, "PBEsol": 279.1, "LDA": 292.7, "one-shot HSE06": 287.7}, {"member": "tetragonal (P4₂/nmc), (101)", "note": "The bare film that its change counts from is only metastable, 0.03 J/m² over one that has left the phase, in r²SCAN+rVV10.", "r²SCAN+rVV10": 338.1, "r²SCAN": 302.3, "PBEsol": 282.1, "LDA": 288.4, "one-shot HSE06": 296.5}], "agreement": {"margin": 3.0, "all methods": {"on_each_member's_sign": {"agree": 4, "disagree": 0}, "on_each_pair's_order": {"agree": 5, "disagree": 1}}, "r²SCAN against r²SCAN+rVV10": {"on_each_member's_sign": {"agree": 4, "disagree": 0}, "on_each_pair's_order": {"agree": 5, "disagree": 0, "too_close_to_tell": 1}, "mean_difference": -45.5, "mean_absolute_difference_as_percent_of_the_mean_size": 14.9, "mean_absolute_difference_in_changes_between_members_as_percent_of_their_mean_size": 20.5}, "PBEsol against r²SCAN+rVV10": {"on_each_member's_sign": {"agree": 4, "disagree": 0}, "on_each_pair's_order": {"agree": 5, "disagree": 0, "too_close_to_tell": 1}, "mean_difference": -62.7, "mean_absolute_difference_as_percent_of_the_mean_size": 20.5, "mean_absolute_difference_in_changes_between_members_as_percent_of_their_mean_size": 17.9}, "LDA against r²SCAN+rVV10": {"on_each_member's_sign": {"agree": 4, "disagree": 0}, "on_each_pair's_order": {"agree": 5, "disagree": 0, "too_close_to_tell": 1}, "mean_difference": -44.9, "mean_absolute_difference_as_percent_of_the_mean_size": 14.7, "mean_absolute_difference_in_changes_between_members_as_percent_of_their_mean_size": 8.1}, "one-shot HSE06 against r²SCAN+rVV10": {"on_each_member's_sign": {"agree": 4, "disagree": 0}, "on_each_pair's_order": {"agree": 5, "disagree": 0, "too_close_to_tell": 1}, "mean_difference": -56.5, "mean_absolute_difference_as_percent_of_the_mean_size": 18.4, "mean_absolute_difference_in_changes_between_members_as_percent_of_their_mean_size": 31.6}}}, {"quantity": "the film's gap, in eV", "methods_and_checks": ["Single points, in VASP unless another code is named, on r²SCAN+rVV10 structures that the learned potential PET-MAD searched, at 0 K with static nuclei. One-shot HSE06 is HSE06's energy and levels on r²SCAN+rVV10's orbitals, without self-consistency. The crystals' ionisation energies in HSE06, one-shot or self-consistent, against 9 from photoemission on oxides and GaN: 7% off on average (our mark is 10%), and 3 are too large in size; the changes between them are 71% off (mark 50%), and 24 of 27 go the right way. This missed our marks. A search with twice the effort, from another seed, found a lower form, by over 0.02 J/m², in 3 of 34 films with an ending or moved ions that keep their phase. The largest gain was 0.09 J/m², or 8% of their mean surface energy. The records give the forms so found, but a film with no such start may have missed as much. With hydrogen on the faces, the levels depend on which of several nearly tied arrangements is lowest. In 33 of our first 94 watered films with several forms, those within 0.1 eV of each other differed by over 0.5 eV in the vacuum's step, and by up to 1.9 eV, or 30% of an ionisation energy. One-shot gaps are wider than self-consistent ones by 10% in TiO2, 32% in CeO2, and within 5% of them in our other compounds that had both."], "members": [{"member": "monoclinic (P2₁/c), (-111)", "r²SCAN+rVV10": 4.33, "one-shot HSE06": 5.53}, {"member": "monoclinic (P2₁/c), (111)", "r²SCAN+rVV10": 4.37, "one-shot HSE06": 5.56}, {"member": "polar orthorhombic (Pca2₁), (111)", "note": "Its faces have over 11 μC/cm² of uncancelled charge.", "r²SCAN+rVV10": 3.27, "one-shot HSE06": 4.5}, {"member": "tetragonal (P4₂/nmc), (101)", "note": "The bare film that its change counts from is only metastable, 0.03 J/m² over one that has left the phase, in r²SCAN+rVV10.", "r²SCAN+rVV10": 4.62, "one-shot HSE06": 5.9}], "agreement": {"margin": 0.05, "one-shot HSE06 against r²SCAN+rVV10": {"on_each_member's_sign": {"agree": 4, "disagree": 0}, "on_each_pair's_order": {"agree": 5, "disagree": 0, "too_close_to_tell": 1}, "mean_difference": 1.23, "mean_absolute_difference_as_percent_of_the_mean_size": 29.5, "mean_absolute_difference_in_changes_between_members_as_percent_of_their_mean_size": 7.3}}}, {"quantity": "the crystal's ionisation energy through the film's faces, as their mean, in eV", "methods_and_checks": ["Single points, in VASP unless another code is named, on r²SCAN+rVV10 structures that the learned potential PET-MAD searched, at 0 K with static nuclei. One-shot HSE06 is HSE06's energy and levels on r²SCAN+rVV10's orbitals, without self-consistency. The crystals' ionisation energies in HSE06, one-shot or self-consistent, against 9 from photoemission on oxides and GaN: 7% off on average (our mark is 10%), and 3 are too large in size; the changes between them are 71% off (mark 50%), and 24 of 27 go the right way. This missed our marks. A search with twice the effort, from another seed, found a lower form, by over 0.02 J/m², in 3 of 34 films with an ending or moved ions that keep their phase. The largest gain was 0.09 J/m², or 8% of their mean surface energy. The records give the forms so found, but a film with no such start may have missed as much. With hydrogen on the faces, the levels depend on which of several nearly tied arrangements is lowest. In 33 of our first 94 watered films with several forms, those within 0.1 eV of each other differed by over 0.5 eV in the vacuum's step, and by up to 1.9 eV, or 30% of an ionisation energy. One-shot gaps are wider than self-consistent ones by 10% in TiO2, 32% in CeO2, and within 5% of them in our other compounds that had both."], "members": [{"member": "monoclinic (P2₁/c), (-111)", "r²SCAN+rVV10": 6.73, "one-shot HSE06": 7.46}, {"member": "monoclinic (P2₁/c), (111)", "r²SCAN+rVV10": 7.09, "one-shot HSE06": 7.82}, {"member": "polar orthorhombic (Pca2₁), (111)", "note": "Its faces have over 11 μC/cm² of uncancelled charge."}, {"member": "tetragonal (P4₂/nmc), (101)", "note": "The bare film that its change counts from is only metastable, 0.03 J/m² over one that has left the phase, in r²SCAN+rVV10.", "r²SCAN+rVV10": 7.23, "one-shot HSE06": 7.93}], "agreement": {"margin": 0.05, "one-shot HSE06 against r²SCAN+rVV10": {"on_each_member's_sign": {"agree": 3, "disagree": 0}, "on_each_pair's_order": {"agree": 3, "disagree": 0}, "mean_difference": 0.72, "mean_absolute_difference_as_percent_of_the_mean_size": 10.3, "mean_absolute_difference_in_changes_between_members_as_percent_of_their_mean_size": 6.0}}}, {"quantity": "the energy of the change from the bare film, against free H2O at 0 K, in eV for each (H2O taken up)", "methods_and_checks": ["Single points, in VASP unless another code is named, on r²SCAN+rVV10 structures that the learned potential PET-MAD searched, at 0 K with static nuclei. One-shot HSE06 is HSE06's energy and levels on r²SCAN+rVV10's orbitals, without self-consistency. r²SCAN+rVV10's adsorption energies of water, with no vibrations, against 10 heats measured on oxides' powders: 39% off on average (our mark is 25%), and 10 are too large in size; the changes between them are 59% off (mark 50%), and 26 of 33 go the right way. This missed our marks. r²SCAN+rVV10's adsorption energies of water and ammonia, with no vibrations, against 6 from thermal desorption off single faces of TiO2 and MgO: 24% off on average (our mark is 25%), and 5 are too large in size; the changes between them are 40% off (mark 50%), and 6 of 6 go the right way. This met our marks. r²SCAN+rVV10's surface energies with water, against 7 measured on powders: 62% off on average (our mark is 25%), and 0 are too large in size; the changes between them are 92% off (mark 50%), and 13 of 17 go the right way. This missed our marks. A search with twice the effort, from another seed, found a lower form, by over 0.02 J/m², in 3 of 34 films with an ending or moved ions that keep their phase. The largest gain was 0.09 J/m², or 8% of their mean surface energy. The records give the forms so found, but a film with no such start may have missed as much."], "members": [{"member": "monoclinic (P2₁/c), (-111)", "r²SCAN+rVV10": -1.653, "r²SCAN": -1.494, "PBEsol": -1.421, "LDA": -1.818, "one-shot HSE06": -1.29}, {"member": "monoclinic (P2₁/c), (111)", "r²SCAN+rVV10": -1.807, "r²SCAN": -1.669, "PBEsol": -1.643, "LDA": -2.054, "one-shot HSE06": -1.492}, {"member": "polar orthorhombic (Pca2₁), (111)", "note": "Its faces have over 11 μC/cm² of uncancelled charge.", "r²SCAN+rVV10": -1.721, "r²SCAN": -1.585, "PBEsol": -1.587, "LDA": -2.011, "one-shot HSE06": -1.453}, {"member": "tetragonal (P4₂/nmc), (101)", "note": "The bare film that its change counts from is only metastable, 0.03 J/m² over one that has left the phase, in r²SCAN+rVV10.", "r²SCAN+rVV10": -1.81, "r²SCAN": -1.708, "PBEsol": -1.67, "LDA": -2.026, "one-shot HSE06": -1.614}], "agreement": {"margin": 0.03, "all methods": {"on_each_member's_sign": {"agree": 4, "disagree": 0}, "on_each_pair's_order": {"agree": 4, "disagree": 0, "too_close_to_tell": 2}}, "r²SCAN against r²SCAN+rVV10": {"on_each_member's_sign": {"agree": 4, "disagree": 0}, "on_each_pair's_order": {"agree": 5, "disagree": 0, "too_close_to_tell": 1}, "mean_difference": 0.134, "mean_absolute_difference_as_percent_of_the_mean_size": 7.7, "mean_absolute_difference_in_changes_between_members_as_percent_of_their_mean_size": 31.1}, "PBEsol against r²SCAN+rVV10": {"on_each_member's_sign": {"agree": 4, "disagree": 0}, "on_each_pair's_order": {"agree": 5, "disagree": 0, "too_close_to_tell": 1}, "mean_difference": 0.168, "mean_absolute_difference_as_percent_of_the_mean_size": 9.6, "mean_absolute_difference_in_changes_between_members_as_percent_of_their_mean_size": 57.1}, "LDA against r²SCAN+rVV10": {"on_each_member's_sign": {"agree": 4, "disagree": 0}, "on_each_pair's_order": {"agree": 4, "disagree": 0, "too_close_to_tell": 2}, "mean_difference": -0.229, "mean_absolute_difference_as_percent_of_the_mean_size": 13.1, "mean_absolute_difference_in_changes_between_members_as_percent_of_their_mean_size": 72.9}, "one-shot HSE06 against r²SCAN+rVV10": {"on_each_member's_sign": {"agree": 4, "disagree": 0}, "on_each_pair's_order": {"agree": 5, "disagree": 0, "too_close_to_tell": 1}, "mean_difference": 0.285, "mean_absolute_difference_as_percent_of_the_mean_size": 16.3, "mean_absolute_difference_in_changes_between_members_as_percent_of_their_mean_size": 98.4}}}, {"quantity": "the mean surface stress, in N/m", "methods_and_checks": ["Single points, in VASP unless another code is named, on r²SCAN+rVV10 structures that the learned potential PET-MAD searched, at 0 K with static nuclei. One-shot HSE06 is HSE06's energy and levels on r²SCAN+rVV10's orbitals, without self-consistency. It hasn't been checked against measurements. A search with twice the effort, from another seed, found a lower form, by over 0.02 J/m², in 3 of 34 films with an ending or moved ions that keep their phase. The largest gain was 0.09 J/m², or 8% of their mean surface energy. The records give the forms so found, but a film with no such start may have missed as much."], "members": [{"member": "monoclinic (P2₁/c), (-111)", "r²SCAN+rVV10": 2.6}, {"member": "monoclinic (P2₁/c), (111)", "r²SCAN+rVV10": 2.8}, {"member": "polar orthorhombic (Pca2₁), (111)", "note": "Its faces have over 11 μC/cm² of uncancelled charge."}, {"member": "tetragonal (P4₂/nmc), (101)", "note": "The bare film that its change counts from is only metastable, 0.03 J/m² over one that has left the phase, in r²SCAN+rVV10.", "r²SCAN+rVV10": 2.69}]}]}